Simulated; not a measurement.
{"formula": "BaIr2Sn2", "space_group": "P4/nmm", "property": "electric field gradients and quadrupole couplings", "method": {"name": "r²SCAN", "program": "dft", "known_error": "These runs use's own PAW data, which differ from the ground state's."}, "notes": ["The gradients are for atoms at rest. Vzz is the tensor's principal value of largest size. A coupling is the size of eQVzz/h, for the isotope's tabulated quadrupole moment Q (Stone, IAEA, INDC(NDS)-0833, 2021). A site's number counts its element's sites in the structure's order.", "Spin–orbit coupling is left out, which can move the gradients at and beside Ir and Sn. In our tests it moved some heavy elements' by next to nothing, and Bi's in Bi₂Se₃ by over half."], "caution": "Some of these results are doubtful; see the notes after them.", "values": {"sites": {"Ba": {"Vzz_1e21_V_per_m2": 2.63, "asymmetry": 0.0, "isotope": "137Ba", "quadrupole_coupling_size_MHz": 15.0, "highest_NQR_line_MHz": 7.49}, "Ir1": {"Vzz_1e21_V_per_m2": 4.82, "asymmetry": 0.0, "Vzz_axis": "along c", "isotope": "191Ir", "quadrupole_coupling_size_MHz": 95.1, "highest_NQR_line_MHz": 47.5}, "Ir2": {"Vzz_1e21_V_per_m2": -11.9, "asymmetry": 0.0, "Vzz_axis": "along c (towards a neighbouring Sn)", "isotope": "191Ir", "quadrupole_coupling_size_MHz": 234, "highest_NQR_line_MHz": 117}, "Sn1": {"Vzz_1e21_V_per_m2": -9.19, "asymmetry": 0.0}, "Sn2": {"Vzz_1e21_V_per_m2": -7.45, "asymmetry": 0.0}}}, "structure": {"origin_choice": 2, "cell": {"a": 4.592, "c": 11.035}, "sites": [["Ba", "2c", 0.25, 0.25, 0.2459], ["Ir", "2a", 0.75, 0.25, 0], ["Ir", "2c", 0.25, 0.25, 0.6276], ["Sn", "2b", 0.75, 0.25, 0.5], ["Sn", "2c", 0.25, 0.25, 0.8755]], "relaxed_in": "r²SCAN", "starting_structure": "a calculated one from the Open Quantum Materials Database"}, "ground_state": {"method": "r²SCAN", "program": "dft", "energy_above_hull_meV_per_atom": 14, "magnetic_order": "none"}, "notes_on_the_results": {"notes": ["By Löwdin's projections in the DFT code, Ir1's d orbitals hold 8.19 electrons, and dxy + dx²−y² − (dxz + dyz)/2 − dz² is −0.25, with z along the axis of Vzz; Ir2's d orbitals hold 8.27 electrons, and dxy + dx²−y² − (dxz + dyz)/2 − dz² is 0.00, with z along the axis of Vzz. These counts move charge from anions to cations, so they compare only between sites with like neighbours, and to about 0.03 electron. A positive imbalance makes Vzz more positive, but uneven p orbitals, which aren't counted, often outweigh it.", "The gradient at Ir1 and Ir2 is less sure than the known error says.", "At Ba, Sn1 and Sn2, a coarser mesh of k-points may change the gradient by up to a quarter, or by 0.04 × 10²¹ V/m² where it is small."]}, "run_times": {"this_property": ["r²SCAN single point with electric field gradients (10 atoms, 1,620 k-points): 54 s on 4 vCPUs (Intel Xeon).", "r²SCAN single point with electric field gradients on a coarser k-mesh as a check (10 atoms, 784 k-points): 78 s on 4 vCPUs (Intel Xeon).", "r²SCAN single point (10 atoms, 384 k-points): 20 s on 4 vCPUs (AMD EPYC).", "Together these used 10 vCPU-minutes."]}}